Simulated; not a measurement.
{"formula": "HfS", "space_group": "I4_1md", "property": "phonon spectrum", "method": {"name": "harmonic phonons by finite displacements in r²SCAN", "program": "The DFT code for the forces and phonopy 4.13 for the interpolation, with our own scripts for the force constants and sums", "known_error": "In our tests of r²SCAN on insulators without moments, the highest optical frequency at Γ, without any longitudinal shift, was typically 1.3% from the measured one (91 crystals) and the entropy at 298 K 1.2% (62), with nine in ten within about 6 and 4%, but one soft polar mode was 30% too low."}, "notes": ["The force constants are from frozen waves at 13 distinct wavevectors, on a superlattice that is at least 13 Å across.", "The sums over the modes are given whether or not the crystal survives to each temperature, and leave out anharmonicity and thermal expansion.", "An instability between the calculated wavevectors could be missed, as could a weak one to a uniform strain.", "The Debye temperature is that of a Debye spectrum with the same mean frequency, and can lie far from the usual one, which rests on the sound waves.", "The dispersion's lines are in the reciprocal axes of the conventional cell, and run from Γ up to the wave that doubles the primitive cell. A point with * is interpolated, which is least sure for the lowest branches, and can make a real mode imaginary. Without the LO–TO splitting, its longitudinal modes may be too low at ζ = 0, and any interpolated point is less sure.", "Wavevectors q are in the reciprocal axes of the conventional cell.", "The values leave out spin–orbit coupling.", "The remaining notes are on the crystal's structure and ground state.", "With spin–orbit coupling a gap in r²SCAN is usually too narrow, so it needn't be nearer the real one than the gap without."], "caution": "Some of these results are doubtful; see the notes after them.", "values": {"has_imaginary_modes": false, "highest_frequency_cm-1": 367, "optical_frequencies_at_gamma_cm-1": [125, 125, 168, 301, 301, 314, 314, 323, 361], "frequencies_at_zone_boundary_cm-1": {"q = (0, 0, 1)": [70, 70, 101, 101, 125, 125, 302, 302, 317, 317, 338, 338], "q = (1/2, 0, 1/2)": [122, 133, 134, 140, 151, 161, 279, 303, 320, 327, 341, 366], "q = (1/2, 1/2, 0)": [130, 130, 138, 138, 153, 153, 326, 326, 340, 340, 367, 367]}, "dispersion_cm-1": {"(ζ, 0, 0)": {"ζ = 0": [0, 0, 0, 125, 125, 168, 301, 301, 314, 314, 323, 361], "ζ = 1/4*": [78, 88, 115, 129, 140, 161, 293, 307, 316, 320, 334, 360], "ζ = 1/2": [122, 133, 135, 140, 151, 161, 279, 302, 320, 330, 341, 365], "ζ = 3/4*": [100, 103, 107, 125, 143, 148, 292, 313, 319, 321, 339, 343], "ζ = 1": [70, 70, 101, 101, 125, 125, 302, 302, 317, 317, 338, 338]}, "(ζ, ζ, 0)": {"ζ = 0": [0, 0, 0, 125, 125, 168, 301, 301, 314, 314, 323, 361], "ζ = 1/8*": [53, 55, 94, 128, 132, 165, 301, 306, 314, 322, 325, 360], "ζ = 1/4": [97, 100, 135, 141, 150, 155, 301, 313, 318, 333, 343, 360], "ζ = 3/8*": [124, 125, 137, 144, 152, 153, 309, 328, 330, 341, 362, 362], "ζ = 1/2": [130, 130, 138, 138, 153, 153, 326, 326, 340, 340, 367, 367]}, "(0, 0, ζ)": {"ζ = 0": [0, 0, 0, 125, 125, 168, 301, 301, 314, 314, 323, 361], "ζ = 1/4*": [22, 22, 36, 122, 122, 166, 301, 301, 315, 315, 324, 359], "ζ = 1/2": [43, 43, 70, 116, 116, 158, 301, 301, 316, 316, 326, 354], "ζ = 3/4*": [61, 61, 100, 107, 107, 145, 301, 301, 316, 316, 331, 346], "ζ = 1": [70, 70, 101, 101, 125, 125, 302, 302, 317, 317, 338, 338]}}, "density_of_states": {"bin_width_cm-1": 20, "percent_of_modes": [0, 0, 1, 2, 3, 7, 18, 18, 1, 0, 0, 0, 0, 0, 4, 15, 16, 9, 5]}, "mean_frequency_cm-1": 228, "mean_frequency_by_element_cm-1": {"Hf": 140, "S": 317}, "debye_temperature_of_the_mean_frequency_K": 438, "widest_gap_cm-1": 111, "branch_groups": [{"branches": 6, "range_cm-1": [0, 168], "kinetic_energy_percent": {"Hf": 95}}, {"branches": 6, "range_cm-1": [279, 367], "kinetic_energy_percent": {"S": 95}}], "zero_point_energy_meV_per_atom": 42.5, "vibrational_free_energy_meV_per_atom": {"50 K": 42, "100 K": 40, "200 K": 26, "298 K": 3, "600 K": -109, "1000 K": -316}, "vibrational_entropy_J_per_K_mol_atoms": {"50 K": 1.8, "100 K": 7.4, "200 K": 18.5, "298 K": 26.9, "600 K": 43.2, "1000 K": 55.7}, "isochoric_heat_capacity_J_per_K_mol_atoms": {"50 K": 4.6, "100 K": 11.9, "200 K": 19.6, "298 K": 22.2, "600 K": 24.2, "1000 K": 24.7}, "isochoric_specific_heat_at_298_K_J_per_g_K": 0.211, "mean_on_site_force_constant_N_per_m": {"Hf": 230, "S": 195}, "rms_displacement_along_one_axis_at_298_K_Å": {"Hf": 0.054, "S": 0.061}, "rms_displacement_along_one_axis_at_0_K_Å": {"Hf": 0.027, "S": 0.042}, "rms_displacement_by_axis_at_298_K_Å": {"Hf": {"c": 0.054, "perpendicular to c": 0.054}, "S": {"c": 0.061, "perpendicular to c": 0.061}}}, "structure": {"cell": {"a": 3.398, "c": 11.848}, "sites": [["Hf", "4a", 0, 0, 0], ["S", "4a", 0, 0, 0.4166]], "relaxed_in": "r²SCAN", "starting_structure": "a calculated one from the Alexandria database"}, "ground_state": {"method": "r²SCAN", "program": "dft", "energy_above_hull_meV_per_atom": 26, "magnetic_order": "none"}, "notes_on_the_results": {"notes": ["No Born charges could be had, so the LO–TO splitting is left out near Γ, and the top of each band of modes may be too low. So may the highest frequency, and any gap between the bands may be too wide or not be real.", "The zone's boundary is listed only where a wave doubles the cell. The softest mode there has 88% of its kinetic energy on Hf and 12% on S, and moves the atoms mostly perpendicular to c. Hf moves furthest.", "The remaining notes are on the crystal's structure and ground state.", "The crystal lies 26 meV per atom above another structure of this formula, one from the Materials Project in space group P-6m2.", "In r²SCAN, a gap as narrow as this crystal's is often half the real one, or less."]}, "run_times": {"this_property": ["r²SCAN single point, 5 runs (4 atoms, 1,152 k-points): 15 to 48 s each on 4 vCPUs (Intel Xeon), summing to 3.4 min.", "r²SCAN single point, 61 runs: from 21 s (8 atoms, 576 k-points) to 1.9 min (16 atoms, 288 k-points) on 16 vCPUs (Intel Xeon), summing to 56 min.", "phonopy, phonon spectrum and thermal properties from given force constants (4 atoms): 2 s on 4 vCPUs (AMD EPYC).", "phonopy, phonon density of states from given force constants (4 atoms): 2 s on 4 vCPUs (AMD EPYC).", "phonopy, phonon dispersion from given force constants (4 atoms): 3 s on 4 vCPUs (AMD EPYC).", "Together these used 15 vCPU-hours."]}}